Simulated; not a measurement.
{"formula": "C14H11ClO2", "space_group": "P-1", "property": "band gap", "method": {"name": "HSE06, without phonons or spin–orbit coupling, but for the values that name the coupling", "program": "dft", "known_error": ""}, "notes": ["Coordinates of k are in the reciprocal axes of the conventional cell."], "structure": {"cell": {"a": 7.134, "b": 7.096, "c": 10.836, "alpha": 88.45, "beta": 87.67, "gamma": 82.99}, "sites": [["C", "2i", 0.0572, 0.1913, 0.0829], ["C", "2i", 0.068, 0.0927, 0.1953], ["C", "2i", 0.0866, 0.8884, 0.7222], ["C", "2i", 0.1074, 0.6965, 0.9506], ["C", "2i", 0.0871, 0.6077, 0.2984], ["C", "2i", 0.2533, 0.7756, 0.7536], ["C", "2i", 0.2629, 0.6835, 0.8691], ["C", "2i", 0.2554, 0.6706, 0.3564], ["C", "2i", 0.2595, 0.6935, 0.4825], ["C", "2i", 0.4199, 0.7425, 0.5395], ["C", "2i", 0.4269, 0.7613, 0.6727], ["C", "2i", 0.416, 0.2349, 0.535], ["C", "2i", 0.4222, 0.2487, 0.6632], ["C", "2i", 0.4167, 0.7046, 0.2846], ["H", "2i", -0.0232, 0.5864, 0.368], ["H", "2i", 0.0264, 0.7132, 0.2311], ["H", "2i", 0.0791, 0.9662, 0.6346], ["H", "2i", 0.1131, 0.6208, 0.0386], ["H", "2i", 0.1261, 0.4746, 0.2499], ["H", "2i", 0.1365, 0.6681, 0.5396], ["H", "2i", 0.1973, 0.0054, 0.2184], ["H", "2i", 0.2792, 0.2086, 0.3947], ["H", "2i", 0.298, 0.2262, 0.7198], ["H", "2i", 0.3939, 0.6002, 0.8941], ["H", "2i", 0.4158, 0.6911, 0.1849], ["O", "2i", 0.2546, 0.2001, 0.4861], ["O", "2i", 0.4195, 0.2339, 0.2776], ["Cl", "2i", 0.2539, 0.1729, 0.9825]], "relaxed_in": "r²SCAN+rVV10", "starting_structure": "a measured one from the Crystallography Open Database"}, "values": {"band_gap_eV": 3.27, "gap_type": "indirect, but nearly direct", "valence_top_at": "zone-boundary point k = (0, 0.5, 0)", "conduction_bottom_at": "zone-boundary point k = (0, 0.5, 0.5)", "least_direct_gap_eV": 3.28, "least_direct_gap_at": "zone-boundary point k = (0, 0.5, 0.5)", "band_gap_with_spin_orbit_eV": 3.27}, "ground_state": {"method": "r²SCAN+rVV10", "program": "dft", "energy_above_hull_meV_per_atom": 197, "band_gap_eV": 2.54, "magnetic_order": "none"}, "notes_on_the_results": {"notes": ["At their nearest, the two edges' k-points lie 0.29 Å⁻¹ apart.", "Spin–orbit coupling doesn't change the gap in r²SCAN on this structure, and so is taken not to change HSE06's.", "The remaining notes are on the crystal's structure and ground state.", "Its volume ends 9% smaller than in the measured structure from which it began. The calculation leaves out thermal and zero-point expansion."]}, "run_times": {"this_property": ["HSE06 single point with band energies (56 atoms, 24 k-points, bands at 5 k-points): 84 s on 32 vCPUs (AMD EPYC).", "r²SCAN single point, 2 runs (56 atoms): 13 s (24 k-points) and 22 s (80 k-points) on 16 vCPUs (Intel Xeon).", "r²SCAN single point with band energies, 3 runs (56 atoms, 24 k-points): from 13 s (bands at 15 k-points) to 32 s (bands at 83 k-points) on 16 vCPUs (Intel Xeon), summing to 66 s.", "r²SCAN+SOC single point with band energies (56 atoms, 24 k-points, with a search for the band edges over many further k-points): 32 s on 16 vCPUs (Intel Xeon).", "Together these used 80 vCPU-minutes.", "Of these, the runs added for a study of the band edges with spin–orbit coupling (methods run: r²SCAN, r²SCAN+SOC) used 35 vCPU-minutes.", "A calculation may also rest on runs that weren't added for it."]}}